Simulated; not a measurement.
{"formula": "Sr8Mn3N8", "space_group": "C2/m", "property": "Bader charges", "method": {"name": "r²SCAN, with Bader's analysis of the density", "program": "our DFT code", "known_error": "In our tests on over 100 crystals, our DFT code's and VASP's mean charges of an element differed by 0.01 e in the median, and by about 0.3 e at most, in perchlorates, where our DFT code's match a calculation with all the electrons."}, "notes": ["Sites are numbered by element in the order of the structure's list, and are given only where an element's atoms differ by 0.05 e or more.", "A Bader charge is not an oxidation state: in a salt it's usually smaller, and in an alloy it also counts how the atoms share the space.", "Our own script averages the atoms' charges, and gives any maximum of the density on a bond between two like atoms of a non-metal or metalloid to those atoms.", "Electrons between the atoms, as in an electride, count as an atom's unless the density has a maximum there.", "The remaining notes are on the crystal's structure and ground state.", "r²SCAN can give a metal moments that are too large, or that the real one lacks, and can choose the wrong order."], "caution": "The crystal's structure or ground state is in some doubt; see the notes after the results.", "values": {"mean_charges_e": {"Sr": 1.43, "Mn": 0.66, "N": -1.68}, "charges_of_unlike_sites_e": {"Mn1": 0.23, "Mn2": 0.87, "N1": -1.85, "N2": -1.6, "N3": -1.57, "N4": -1.68}, "mean_basin_volumes_Å3": {"Sr": 19.1, "Mn": 20.4, "N": 18.8}}, "structure": {"cell": {"a": 18.904, "b": 5.316, "c": 7.574, "beta": 106.82}, "sites": [["Sr", "4i", 0.0952, 0, 0.4716], ["Sr", "4i", 0.1686, 0, 0.9636], ["Sr", "4i", 0.3017, 0, 0.6926], ["Sr", "4i", 0.4707, 0, 0.2491], ["Mn", "2a", 0, 0, 0], ["Mn", "4i", 0.3118, 0, 0.2937], ["N", "4i", 0.0268, 0, 0.7784], ["N", "4i", 0.2253, 0, 0.3278], ["N", "4i", 0.3222, 0, 0.0768], ["N", "4i", 0.3918, 0, 0.4872]], "relaxed_in": "r²SCAN", "starting_structure": "a calculated one from the Materials Project"}, "ground_state": {"method": "r²SCAN", "program": "our DFT code", "energy_above_hull_meV_per_atom": 17, "magnetic_order": "ferrimagnetic"}, "notes_on_the_results": {"notes": ["The remaining notes are on the crystal's structure and ground state.", "Without a U, r²SCAN may turn an insulating nitride with moments into a metal: in our tests HSE06 opened a gap of over 0.3 eV in 12 of 40 such metals."]}, "run_times": {"this_property": ["Our DFT code, r²SCAN single point with Bader charges (19 atoms, 240 k-points, spin-polarised): 73 s on 16 vCPUs (AMD EPYC)."]}}